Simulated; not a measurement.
{"material": "W(110) on TiAl-ended Ti₃AlC(111) (antiperovskite structure)", "family": "metal films on conducting carbides and nitrides", "design": {"metal": "W(110)", "substrate": "Ti3AlC(111):TiAl"}, "interface": "W(110) on TiAl-ended Ti₃AlC(111) (antiperovskite structure)", "metal_structure": "bcc", "model": "A clean film on a clean face, at 0 K. It is strained to a common cell with at least six of its atoms to a layer, and never to a smaller one or a multiple of that, even where the two lattices match, so it usually meets the face at many different sites. The work of adhesion is the work to part them, or twice the metal's surface energy if that is less. The contact angle follows from it by the Young–Dupré equation.", "method": "r²SCAN+rVV10 with PAW at 450 eV, in the DFT code. The learned potential PET-MAD searched for the face's reconstruction and the film's placing, and DFT relaxed the lowest that it found, with the ceramic's lower half held and the film's outer layers rigid. There is no dipole correction. Each material's crystal and surface energy, and an insulator's band edges, were calculated once beforehand, and aren't among this design's timed runs.", "check_against_measurements": {"summary": "The work of adhesion was compared with published wetting, mostly read at second hand (Samsonov 1980, Xiao 1996, Nicholas 1998, Frage 2002, and others). Nearly all is of liquid drops, whose works were divided by 0.78, the median ratio of the liquids' measured tensions to the calculated surface energies. Only six pairs on these crystals were scored, too few for a verdict. Changes between Ag, Cu, Co and Ni on TiN were 0.89 J/m² off, against 1.68 for predicting none. The one change of substrate was 2.7 J/m² off, against a single doubtful angle for Co on ZrN, so the least change is supported only for a change of metal. On TiN and TiC, Ag, Cu, Co and Sn came out 0.5 to 1.2 J/m² too high. Pairs that reacted in the laboratory or were disputed were left out, though some are allowed here, such as Co on TiC. The angle was not scored, and the height is unchecked. Those six are all on the rock salt structure. Two that were found later, Cu on Mo₂C and Ag on Ti₂SnC, were missed by 0.1 and 0.2 J/m². The second was calculated to wet fully, so its value is just twice silver's surface energy. The other structures are unchecked, as are films of Sb, Bi and compounds.", "properties": {"work of adhesion": {"bar": "missed, with an error in a change of 1.30 J/m² where at most 0.45 was allowed, on 4 independent changes where 8 were needed", "least_change_taken_as_resolved": "1.5 J/m²"}}}, "warnings": ["This face's ending names its highest atoms, or an ionic crystal's highest cation, which needn't make up its whole outer plane."], "caution": "Some of these results are doubtful; see the notes after them.", "work_of_adhesion_J_per_m2": 5.67, "work_to_part_J_per_m2": 5.67, "work_to_part_before_sides_relax_J_per_m2": 5.81, "work_to_part_by_PET_MAD_J_per_m2": 5.14, "given_back_as_sides_relax_J_per_m2": {"film": 0.05, "ceramic": 0.09}, "contact_angle_degrees": 63, "metal_surface_energy_J_per_m2": 3.91, "ceramic_surface_energy_mean_of_both_faces_J_per_m2": 2.89, "first_layer_above_highest_ceramic_atom_angstrom": 2.27, "first_layer_to_nearest_ceramic_atom": {"W–Ti": {"least_angstrom": 2.64, "mean_angstrom": 2.75, "film_atoms": 18, "film_atoms_near_the_least": 18, "near_means_within_angstrom": 0.35}, "W–Al": {"least_angstrom": 2.7, "mean_angstrom": 3.11, "film_atoms": 18, "film_atoms_near_the_least": 10, "near_means_within_angstrom": 0.35}, "W–C": {"least_angstrom": 3.6, "mean_angstrom": 4.15, "film_atoms": 18, "film_atoms_near_the_least": 5, "near_means_within_angstrom": 0.35}}, "in_the_top_angstrom_of_a_cell_of_the_bare_face": "1 Al and 3 Ti", "area_angstrom2": 119.9, "film_principal_strains": [-0.0097, -0.048], "angle_as_laid_between_film_shortest_in_plane_bond_and_face_shortest_repeat_degrees": 0.0, "k_mesh": [3, 2, 1], "crystals": ["Ti₃AlC is indexed in Pm-3m, with a = 4.160 Å, as DFT relaxed it. It started from the Materials Project's entry mp-3271, which PET-MAD relaxed first."], "structure_relaxed_by_PET_MAD": {"cell_angstrom": [[0.0, 10.191, 0.0], [-11.767, 0.0, 0.0], [0.0, 0.0, 28.385]], "elements": ["Ti", "Ti", "Ti", "Ti", "Ti", "Ti", "Ti", "Ti", "Ti", "Ti", "Ti", "Ti", "Al", "Al", "Al", "Al", "C", "C", "C", "C", "Ti", "Ti", "Ti", "Ti", "Ti", "Ti", "Ti", "Ti", "Ti", "Ti", "Ti", "Ti", "Al", "Al", "Al", "Al", "C", "C", "C", "C", "Ti", "Ti", "Ti", "Ti", "Ti", "Ti", "Ti", "Ti", "Ti", "Ti", "Ti", "Ti", "Al", "Al", "Al", "Al", "C", "C", "C", "C", "Ti", "Ti", "Ti", "Ti", "Ti", "Ti", "Ti", "Ti", "Ti", "Ti", "Ti", "Ti", "Al", "Al", "Al", "Al", "C", "C", "C", "C", "W", "W", "W", "W", "W", "W", "W", "W", "W", "W", "W", "W", "W", "W", "W", "W", "W", "W", "W", "W", "W", "W", "W", "W", "W", "W", "W", "W", "W", "W", "W", "W", "W", "W", "W", "W", "W", "W", "W", "W", "W", "W", "W", "W", "W", "W", "W", "W", "W", "W", "W", "W", "W", "W", "W", "W", "W", "W", "W", "W", "W", "W", "W", "W", "W", "W", "W", "W", "W", "W", "W", "W"], "positions_angstrom": [[-10.349, 5.787, 13.729], [-1.429, 0.903, 13.704], [-4.334, 6.145, 13.742], [-7.403, 0.724, 13.775], [0.005, 8.417, 13.754], [-2.86, 3.522, 13.705], [-5.776, 8.595, 13.701], [-8.877, 3.235, 13.767], [-1.444, 5.988, 13.767], [-4.362, 1.071, 13.779], [-7.354, 5.821, 13.679], [-10.308, 0.655, 13.73], [-2.893, 8.642, 13.792], [-5.848, 3.518, 13.71], [-8.829, 8.275, 13.76], [0.007, 3.324, 13.801], [0.005, 6.764, 12.515], [-2.924, 1.774, 12.524], [-5.883, 6.842, 12.547], [-8.835, 1.604, 12.526], [-1.494, 7.649, 11.353], [-4.412, 2.587, 11.315], [-7.341, 7.657, 11.32], [-10.323, 2.503, 11.366], [-2.967, 0.021, 11.344], [-5.853, 5.131, 11.325], [-8.818, -0.045, 11.32], [-11.802, 5.056, 11.346], [-4.421, 7.68, 11.317], [-7.356, 2.557, 11.372], [-10.278, 7.598, 11.336], [-1.471, 2.54, 11.288], [-5.871, 0.041, 11.343], [-8.829, 5.057, 11.35], [-0.007, -0.03, 11.341], [-2.942, 5.132, 11.337], [-2.94, 8.51, 10.134], [-5.897, 3.411, 10.136], [-8.828, 8.472, 10.122], [0.011, 3.387, 10.128], [-4.413, 9.342, 8.925], [-7.355, 4.246, 8.925], [-10.296, 9.342, 8.925], [-1.471, 4.246, 8.925], [-2.942, 6.794, 8.925], [-5.884, 1.698, 8.925], [-8.826, 6.794, 8.925], [-0.0, 1.698, 8.925], [-1.471, 9.342, 8.925], [-4.413, 4.246, 8.925], [-7.355, 9.342, 8.925], [-10.296, 4.246, 8.925], [0.0, 6.794, 8.925], [-2.942, 1.698, 8.925], [-5.884, 6.794, 8.925], [-8.826, 1.698, 8.925], [-5.884, 0.0, 7.68], [-8.826, 5.096, 7.68], [-0.0, 0.0, 7.68], [-2.942, 5.096, 7.68], [-10.305, 5.949, 6.455], [-1.479, 0.854, 6.455], [-4.421, 5.949, 6.455], [-7.363, 0.854, 6.455], [-0.001, 8.485, 6.454], [-2.943, 3.39, 6.454], [-5.885, 8.485, 6.454], [-8.827, 3.39, 6.454], [-1.465, 5.95, 6.453], [-4.407, 0.854, 6.453], [-7.349, 5.95, 6.453], [-10.29, 0.854, 6.453], [-2.942, 8.492, 6.577], [-5.884, 3.397, 6.577], [-8.826, 8.492, 6.577], [-0.0, 3.397, 6.577], [-0.001, 6.795, 5.5], [-2.943, 1.7, 5.5], [-5.884, 6.795, 5.5], [-8.826, 1.7, 5.5], [-8.564, 16.592, 16.055], [-5.925, 15.919, 16.057], [-3.296, 15.342, 16.079], [-0.707, 14.842, 16.053], [-9.875, 14.334, 16.072], [-7.236, 13.689, 16.057], [-4.628, 13.088, 16.056], [-2.013, 12.534, 16.025], [-11.151, 12.049, 16.048], [-8.558, 11.491, 16.139], [-5.927, 10.817, 16.111], [-3.313, 10.238, 16.065], [-0.692, 9.753, 16.033], [-9.848, 9.226, 16.055], [-7.246, 8.62, 16.057], [-4.604, 18.163, 16.068], [-2.002, 17.633, 16.053], [-11.177, 17.136, 16.079], [-9.2, 17.953, 18.356], [-6.583, 17.372, 18.363], [-3.972, 16.8, 18.36], [-1.354, 16.242, 18.365], [-10.506, 15.685, 18.358], [-7.889, 15.118, 18.365], [-5.278, 14.534, 18.366], [-2.666, 13.967, 18.352], [-0.054, 13.416, 18.346], [-9.198, 12.862, 18.37], [-6.58, 12.284, 18.388], [-3.965, 11.704, 18.362], [-1.354, 11.147, 18.344], [-10.512, 10.592, 18.366], [-7.892, 10.018, 18.382], [-5.279, 9.436, 18.373], [-2.658, 8.876, 18.352], [-0.046, 8.325, 18.355], [-8.547, 16.526, 20.65], [-5.932, 15.96, 20.65], [-3.317, 15.394, 20.65], [-0.702, 14.828, 20.65], [-9.854, 14.261, 20.65], [-7.239, 13.695, 20.65], [-4.624, 13.129, 20.65], [-2.009, 12.563, 20.65], [-11.162, 11.997, 20.65], [-8.547, 11.431, 20.65], [-5.932, 10.864, 20.65], [-3.317, 10.298, 20.65], [-0.702, 9.732, 20.65], [-9.854, 9.166, 20.65], [-7.239, 8.6, 20.65], [-4.624, 18.224, 20.65], [-2.009, 17.658, 20.65], [-11.162, 17.092, 20.65], [-9.2, 17.942, 22.885], [-6.586, 17.375, 22.885], [-3.971, 16.809, 22.885], [-1.356, 16.243, 22.885], [-10.508, 15.677, 22.885], [-7.893, 15.111, 22.885], [-5.278, 14.544, 22.885], [-2.663, 13.978, 22.885], [-0.048, 13.412, 22.885], [-9.2, 12.846, 22.885], [-6.586, 12.28, 22.885], [-3.971, 11.714, 22.885], [-1.356, 11.148, 22.885], [-10.508, 10.582, 22.885], [-7.893, 10.015, 22.885], [-5.278, 9.449, 22.885], [-2.663, 8.883, 22.885], [-0.048, 8.317, 22.885]]}, "structure_relaxed_by_DFT": {"cell_angstrom": [[0.0, 10.191, 0.0], [-11.767, 0.0, 0.0], [0.0, 0.0, 28.385]], "elements": ["Ti", "Ti", "Ti", "Ti", "Ti", "Ti", "Ti", "Ti", "Ti", "Ti", "Ti", "Ti", "Al", "Al", "Al", "Al", "C", "C", "C", "C", "Ti", "Ti", "Ti", "Ti", "Ti", "Ti", "Ti", "Ti", "Ti", "Ti", "Ti", "Ti", "Al", "Al", "Al", "Al", "C", "C", "C", "C", "Ti", "Ti", "Ti", "Ti", "Ti", "Ti", "Ti", "Ti", "Ti", "Ti", "Ti", "Ti", "Al", "Al", "Al", "Al", "C", "C", "C", "C", "Ti", "Ti", "Ti", "Ti", "Ti", "Ti", "Ti", "Ti", "Ti", "Ti", "Ti", "Ti", "Al", "Al", "Al", "Al", "C", "C", "C", "C", "W", "W", "W", "W", "W", "W", "W", "W", "W", "W", "W", "W", "W", "W", "W", "W", "W", "W", "W", "W", "W", "W", "W", "W", "W", "W", "W", "W", "W", "W", "W", "W", "W", "W", "W", "W", "W", "W", "W", "W", "W", "W", "W", "W", "W", "W", "W", "W", "W", "W", "W", "W", "W", "W", "W", "W", "W", "W", "W", "W", "W", "W", "W", "W", "W", "W", "W", "W", "W", "W", "W", "W"], "positions_angstrom": [[-10.328, 5.77, 13.729], [-1.409, 0.902, 13.7], [-4.318, 6.157, 13.748], [-7.393, 0.699, 13.761], [0.017, 8.446, 13.756], [-2.862, 3.533, 13.71], [-5.778, 8.604, 13.712], [-8.869, 3.265, 13.772], [-1.459, 5.986, 13.768], [-4.385, 1.06, 13.765], [-7.369, 5.802, 13.652], [-10.323, 0.652, 13.731], [-2.888, 8.641, 13.777], [-5.826, 3.511, 13.678], [-8.812, 8.284, 13.731], [0.008, 3.331, 13.779], [0.014, 6.768, 12.514], [-2.918, 1.775, 12.52], [-5.89, 6.831, 12.549], [-8.836, 1.61, 12.532], [-1.498, 7.644, 11.371], [-4.404, 2.584, 11.316], [-7.341, 7.656, 11.327], [-10.324, 2.512, 11.383], [-2.969, 0.025, 11.351], [-5.857, 5.136, 11.314], [-8.832, -0.031, 11.316], [-11.81, 5.065, 11.353], [-4.42, 7.685, 11.328], [-7.351, 2.555, 11.38], [-10.297, 7.615, 11.333], [-1.476, 2.547, 11.291], [-5.881, 0.039, 11.333], [-8.834, 5.061, 11.313], [-0.013, -0.028, 11.315], [-2.946, 5.125, 11.319], [-2.936, 8.508, 10.136], [-5.899, 3.405, 10.134], [-8.83, 8.474, 10.122], [0.016, 3.389, 10.127], [-4.413, 9.342, 8.925], [-7.355, 4.246, 8.925], [-10.296, 9.342, 8.925], [-1.471, 4.246, 8.925], [-2.942, 6.794, 8.925], [-5.884, 1.698, 8.925], [-8.826, 6.794, 8.925], [0.0, 1.698, 8.925], [-1.471, 9.342, 8.925], [-4.413, 4.246, 8.925], [-7.355, 9.342, 8.925], [-10.296, 4.246, 8.925], [0.0, 6.794, 8.925], [-2.942, 1.698, 8.925], [-5.884, 6.794, 8.925], [-8.826, 1.698, 8.925], [-5.884, 0.0, 7.68], [-8.826, 5.096, 7.68], [-0.0, 0.0, 7.68], [-2.942, 5.096, 7.68], [-10.305, 5.949, 6.455], [-1.479, 0.854, 6.455], [-4.421, 5.949, 6.455], [-7.363, 0.854, 6.455], [-0.001, 8.485, 6.454], [-2.943, 3.39, 6.454], [-5.885, 8.485, 6.454], [-8.827, 3.39, 6.454], [-1.465, 5.95, 6.453], [-4.407, 0.854, 6.453], [-7.349, 5.95, 6.453], [-10.29, 0.854, 6.453], [-2.942, 8.492, 6.577], [-5.884, 3.397, 6.577], [-8.826, 8.492, 6.577], [-0.0, 3.397, 6.577], [-0.001, 6.795, 5.5], [-2.943, 1.7, 5.5], [-5.884, 6.795, 5.5], [-8.826, 1.7, 5.5], [-8.56, 16.58, 16.04], [-5.922, 15.933, 16.03], [-3.301, 15.351, 16.067], [-0.71, 14.843, 16.053], [-9.874, 14.326, 16.058], [-7.233, 13.68, 16.025], [-4.619, 13.091, 16.039], [-2.011, 12.542, 16.009], [-11.163, 12.044, 16.048], [-8.563, 11.486, 16.108], [-5.921, 10.822, 16.087], [-3.306, 10.242, 16.062], [-0.694, 9.75, 16.023], [-9.857, 9.223, 16.032], [-7.253, 8.624, 16.042], [-4.602, 18.168, 16.059], [-2.0, 17.638, 16.055], [-11.175, 17.131, 16.059], [-9.199, 17.948, 18.328], [-6.587, 17.374, 18.335], [-3.971, 16.804, 18.328], [-1.356, 16.242, 18.337], [-10.51, 15.68, 18.324], [-7.89, 15.118, 18.333], [-5.281, 14.537, 18.332], [-2.668, 13.971, 18.32], [-0.056, 13.414, 18.331], [-9.198, 12.862, 18.329], [-6.583, 12.285, 18.355], [-3.969, 11.704, 18.33], [-1.355, 11.146, 18.311], [-10.513, 10.592, 18.336], [-7.895, 10.018, 18.346], [-5.282, 9.439, 18.338], [-2.66, 8.88, 18.333], [-0.046, 8.325, 18.316], [-8.548, 16.527, 20.624], [-5.933, 15.961, 20.624], [-3.318, 15.394, 20.624], [-0.703, 14.828, 20.624], [-9.856, 14.262, 20.624], [-7.24, 13.696, 20.624], [-4.626, 13.13, 20.624], [-2.011, 12.564, 20.624], [-11.163, 11.998, 20.624], [-8.548, 11.431, 20.624], [-5.933, 10.865, 20.624], [-3.318, 10.299, 20.624], [-0.703, 9.733, 20.624], [-9.856, 9.167, 20.624], [-7.24, 8.601, 20.624], [-4.626, 18.225, 20.624], [-2.011, 17.659, 20.624], [-11.163, 17.093, 20.624], [-9.202, 17.942, 22.859], [-6.587, 17.376, 22.859], [-3.972, 16.81, 22.859], [-1.357, 16.244, 22.859], [-10.509, 15.678, 22.859], [-7.894, 15.112, 22.859], [-5.279, 14.545, 22.859], [-2.664, 13.979, 22.859], [-0.049, 13.413, 22.859], [-9.202, 12.847, 22.859], [-6.587, 12.281, 22.859], [-3.972, 11.715, 22.859], [-1.357, 11.148, 22.859], [-10.509, 10.582, 22.859], [-7.894, 10.016, 22.859], [-5.279, 9.45, 22.859], [-2.664, 8.884, 22.859], [-0.049, 8.318, 22.859]]}, "notes_on_the_results": {"known_limit": "The work to part is the strained film's, while the metal's surface energy is the unstrained one. The contact angle, the cap on the work of adhesion and any interface energy therefore mix the two, and may be biased where the strain changes the film's area by over 5%, as it does in this cell. The size of that bias wasn't calculated. "}, "run_times": ["search of a film's placings with PET-MAD (152 atoms): 109 s on 16 vCPUs (AMD EPYC).", "r²SCAN+rVV10 relaxation of a slab, 5 runs (72 to 152 atoms): 58 to 355 s each on 16 vCPUs (AMD EPYC, Intel Xeon)."]}